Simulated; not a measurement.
{"formula": "Ga2TeSe2", "space_group": "I4_1md", "property": "point defect", "of": {"defect": "Se vacancy"}, "method": {"name": "DD-RSH-CAM supercell at one k-point, with the atoms held where r²SCAN+rVV10 left them after a search in PBEsol, and corrected for its size", "program": "VASP 6.6.1, with our DFT code for the band gap and the permittivities, and pydefect 0.10.1 for the correction", "known_error": "Seven anion vacancies' levels were 0.2 eV from measured ones on average."}, "notes": ["Charges from +2 to −2 were calculated, in a supercell of 50 atoms whose images lie 10.7 Å apart. There, at one mean-value k-point, away from Γ, VASP relaxed 14 defect structures with PBEsol, and then, with r²SCAN+rVV10, the best at each charge that the defect held. A relaxation stops, often at its first step in the second functional, once it is predicted to gain under 4 meV more in the first or 8 meV in the second, and that gain is counted. One that runs out of steps may have up to 50 meV left. The size correction (after Kumagai and Oba) uses a static permittivity of 7.8 to 9.5 by axis.", "Only the nearest neighbours are listed, so longer bonds may be left out.", "The remaining notes are on the crystal's structure and ground state.", "The gap in r²SCAN+rVV10 is typically 20 to 30% too narrow, by our tests.", "With spin–orbit coupling a gap in r²SCAN+rVV10 is usually too narrow, so it needn't be nearer the real one than the gap without."], "caution": "Some of these results are doubtful; see the notes after them.", "values": {"host_band_gap_eV": 2.95, "stable_charges": [2, 0, -1, -2], "transition_levels": [{"charges": "+2/0", "above_valence_band_eV": 0.7, "below_conduction_band_eV": 2.25}, {"charges": "0/-1", "above_valence_band_eV": 2.08, "below_conduction_band_eV": 0.87}, {"charges": "-1/-2", "above_valence_band_eV": 2.11, "below_conduction_band_eV": 0.84}]}, "structure": {"cell": {"a": 7.279, "c": 10.672}, "sites": [["Ga", "8b", 0, 0.2252, 0], ["Te", "4a", 0, 0, 0.5994], ["Se", "8b", 0, 0.2497, 0.2256]], "relaxed_in": "r²SCAN+rVV10", "starting_structure": "a calculated one from the Materials Project"}, "ground_state": {"method": "r²SCAN+rVV10", "program": "our DFT code", "energy_above_hull_meV_per_atom": 0, "magnetic_order": "none"}, "notes_on_the_results": {"notes": ["VASP then ran DD-RSH-CAM on five of the defect's structures and on the perfect cell, with the atoms held. Those are the states that were stable in r²SCAN or might become so, and the hybrid hasn't tested any other charge. The valence-band top is the perfect cell's highest level, moved by r²SCAN's step from its k-point to the true top, and the gap of 3.0 eV is DD-RSH-CAM's by our DFT code. These values leave out spin–orbit coupling, which narrows the ground state's gap by 0.17 eV. DD-RSH-CAM's share of exact exchange falls from 100% at short range to 16% at long range, which is the inverse of the crystal's electronic permittivity, and is half way between at 0.4 Å.", "As the Fermi level rises through the gap, the defect's charge goes from +2 to 0, then −1, then −2. (+2/0) lies 0.70 eV above the valence-band top and 2.25 eV below the conduction-band bottom. It takes more than one electron at once (negative U), and there the charge +1 lies 0.93 eV higher. (0/−1) lies 2.08 eV above the valence-band top and 0.87 eV below the conduction-band bottom. (−1/−2) lies 2.11 eV above the valence-band top and 0.84 eV below the conduction-band bottom.", "Counting from the valence-band top, the study from r²SCAN+rVV10's energies, in HSE06's gap of 2.5 eV, has (+2/0) at 0.30 eV; (0/−1) at 1.64 eV; (−1/−2) at 1.73 eV. That puts (+2/0) 2.22 eV, (0/−1) 0.88 eV and (−1/−2) 0.80 eV below HSE06's conduction-band bottom.", "At a charge of +2, one Ga atom nearby moves 1.2 Å away from the site, and then has 2 Se at 2.46 Å and 2 Te at 2.53 to 2.93 Å, while one other Ga atom moves 0.8 Å away from the site. At a charge of 0, its 3 nearest Ga (at first 2.41 to 2.46 Å away) move by up to 0.7 Å outwards and 0.5 Å inwards. At a charge of −1, with one unpaired electron and 76% of the atoms' spin on two Ga and two Te, its 3 nearest Ga (at first 2.41 to 2.46 Å away) move by 0.2 to 0.6 Å inwards. At a charge of −2, its 3 nearest Ga (at first 2.41 to 2.46 Å away) move by 0.3 to 0.7 Å inwards.", "The charge −1 is stable by only 0.01 eV, which is within this method's error, so it may not be stable at all."]}, "run_times": {"this_property": ["Our DFT code, r²SCAN DFPT permittivity and Born charges with their ground state (10 atoms, 75 k-points, further k-points of its own for the field's response): 41 s on 4 vCPUs (AMD EPYC 9R45).", "Our DFT code, RPA@r²SCAN dielectric matrix at one q-point with its ground state (10 atoms, 4 k-points, 1,179 empty bands, 150 eV screening cutoff): 41 s on 16 vCPUs (Intel Xeon).", "Our DFT code, DD-RSH-CAM single point (10 atoms, 75 k-points): 78 s on 16 vCPUs (AMD EPYC).", "Our DFT code, DD-RSH-CAM's screened stand-in single point with band energies (10 atoms, 75 k-points, bands at 1 k-point): 85 s on 16 vCPUs (AMD EPYC).", "Our DFT code, r²SCAN single point, 2 runs (10 atoms): 11 s (75 k-points) and 16 s (5×5×5 k-mesh) on 4 vCPUs (Intel Xeon 6975P-C).", "Our DFT code, r²SCAN single point with band energies, 3 runs (10 atoms, 75 k-points): from 13 s (bands at 4 k-points) to 23 s (bands at 43 k-points) on 4 vCPUs, summing to 56 s.", "Our DFT code, HSE06 single point with band energies (10 atoms, 75 k-points, bands at 1 k-point): 83 s on 16 vCPUs (AMD EPYC).", "Our DFT code, r²SCAN DFPT Γ-point phonons, permittivity and Born charges with their ground state (10 atoms, 75 k-points, further k-points of its own for the field's response): 49 s on 16 vCPUs (AMD EPYC).", "pydefect, finite-size charge corrections, 18 runs: 2 to 3 s each on 4 vCPUs, summing to 46 s.", "Its runs, timed or not, include those on the perfect crystal, and the semilocal search for the defect's structures."]}}